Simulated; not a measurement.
{"formula": "KZn2Cl5", "space_group": "P2_1/m", "property": "effective masses", "method": {"name": "r²SCAN+rVV10 without spin–orbit coupling or phonons, as the bare bands' conductivity masses, averaged over each edge's carriers at 300 K", "program": "The DFT code and BoltzTraP2 26.3.1", "known_error": "We have no test on bands as narrow as its holes', whose masses depend strongly on the functional, and whose real carriers often hop as small polarons, while in our tests the electrons' masses of 12 semiconductors were 8% off HSE06's."}, "notes": ["A carrier's mass is the harmonic mean over directions.", "The distance to the next band is the least at one k-point, among the states within 0.1 eV of the edge.", "The remaining notes are on the crystal's structure and ground state.", "The gap of a halide in r²SCAN+rVV10 is typically 25 to 35% too narrow, by our tests."], "values": {"electron_mass_mₑ": 0.46, "electron_masses_by_direction_mₑ": {"at 9° from [10−1]": 0.43, "along b": 0.45, "at 18° from [101]": 0.52}, "electron_density_of_states_mass_mₑ": 0.46, "effective_density_of_conduction_states_at_300_K_per_cm3": 7.7e+18, "conduction_bottom_at": "Γ", "distance_to_the_next_conduction_band_eV": 1.23, "hole_mass_mₑ": 6.2, "hole_masses_by_direction_mₑ": {"at 6° from the normal to the ab plane": 3.4, "at 6° from a": 6.6, "along b": 29}, "hole_density_of_states_mass_mₑ": 9.2, "effective_density_of_valence_states_at_300_K_per_cm3": 7e+20, "valence_top_at": "Γ", "distance_to_the_next_valence_band_eV": 0.0}, "structure": {"cell": {"a": 6.206, "b": 10.357, "c": 7.252, "beta": 93.95}, "sites": [["K", "2e", 0.0001, 0.25, 0.1047], ["Zn", "4f", 0.4715, 0.0679, 0.6951], ["Cl", "2e", 0.679, 0.25, 0.7398], ["Cl", "4f", 0.2327, 0.0267, 0.8951], ["Cl", "4f", 0.29, 0.0828, 0.3999]], "relaxed_in": "r²SCAN+rVV10", "starting_structure": "a calculated one from the Alexandria database"}, "ground_state": {"method": "r²SCAN+rVV10", "program": "dft", "energy_above_hull_meV_per_atom": 36, "magnetic_order": "none"}, "run_times": {"this_property": ["r²SCAN+rVV10 single point with band energies, 5 runs (16 atoms, 24 k-points): from 15 s (bands at 153 k-points) to 30 s (bands at 320 k-points) on 16 vCPUs, summing to 98 s.", "r²SCAN+rVV10 single point with band energies (16 atoms, 24 k-points, bands at 5 k-points): 13 s on 4 vCPUs (Intel Xeon).", "BoltzTraP2, band interpolation and Boltzmann transport (16 atoms, 9 bands, 411 irreducible k-points): 15 s on 4 vCPUs (AMD EPYC).", "Together these used 28 vCPU-minutes."]}}